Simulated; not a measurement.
{"formula": "C8H4O4Sn", "space_group": "C2", "property": "Seebeck coefficient against doping and temperature", "of": {"carriers": "holes"}, "method": {"name": "Boltzmann equation at a constant relaxation time, on r²SCAN's bands with spin–orbit coupling and without rVV10", "program": "The DFT code and BoltzTraP2 26.3.1", "known_error": "In our only tests with gaps over 1 eV in r²SCAN, on three oxides and TiCoSb, whose gaps reach 2.2 eV, it fell short of all 14 measured coefficients, typically by a third. Our checks add no k-points between the lines that a note describes, so a value can occasionally be off by several times what they show, above all where many bands cross near an edge, as in a supercell."}, "notes": ["Each mass is that of one parabolic band with as many holes and the same conductivity or Seebeck coefficient.", "While one sign of carrier conducts, the coefficient depends on how the relaxation time changes with energy, and not on its length. The second set of values has scattering in proportion to the density of states, which in doped crystals missed measurements by more, nearly always falling short, and sometimes had the wrong sign.", "The highest power factor is sought among the dopings of 10¹⁷ to 10²¹ per cm³ that give the coefficient the carriers' own sign, and leave the Fermi level within 0.5 eV of the gap.", "Doping only moves the Fermi level in the static crystal's bands, which is crude at 10²¹ per cm³. Phonon drag and polarons are left out, and whether the crystal can be so doped or so heated isn't calculated.", "The remaining notes are on the crystal's structure and ground state.", "The gap in r²SCAN+rVV10 is typically 20 to 30% too narrow, by our tests."], "caution": "Some of these results are doubtful; see the notes after them.", "structure": {"cell": {"a": 14.114, "b": 4.783, "c": 12.671, "beta": 118.56}, "sites": [["Sn", "4c", 0.1362, -0.0147, 0.045], ["H", "4c", 0.0849, 0.0389, 0.6417], ["H", "4c", 0.0999, 0.2273, 0.473], ["H", "4c", 0.2079, 0.6442, 0.296], ["H", "4c", 0.247, 0.0349, 0.4395], ["C", "4c", 0.0199, 0.3993, 0.1557], ["C", "4c", 0.02, 0.9506, 0.6536], ["C", "4c", 0.0401, 0.6277, 0.244], ["C", "4c", 0.0428, 0.739, 0.7377], ["C", "4c", 0.0839, 0.057, 0.4101], ["C", "4c", 0.1445, 0.7332, 0.3102], ["C", "4c", 0.1572, 0.6424, 0.8043], ["C", "4c", 0.1663, 0.9492, 0.3916], ["O", "4c", 0.0736, 0.2927, 0.8946], ["O", "4c", 0.0969, 0.3326, 0.1366], ["O", "4c", 0.1935, 0.4832, 0.7549], ["O", "4c", 0.2189, 0.742, 0.9101]], "relaxed_in": "r²SCAN+rVV10", "starting_structure": "a measured one from the Crystallography Open Database"}, "values": {"net_doping_per_cm3": [1e+18, 1e+19, 1e+20, 1e+21], "seebeck_coefficient_microvolt_per_K": {"300 K": [724, 526, 326, 120], "600 K": [754, 556, 356, 148], "900 K": [762, 564, 364, 155]}, "seebeck_coefficient_with_scattering_by_density_of_states_microvolt_per_K": {"300 K": [752, 554, 354, 145], "600 K": [789, 591, 392, 185], "900 K": [797, 598, 399, 190]}, "seebeck_coefficient_by_axis_microvolt_per_K": {"best conducting": {"300 K": [713, 514, 314, 102], "600 K": [735, 536, 337, 126], "900 K": [744, 545, 346, 174]}, "second": {"300 K": [746, 548, 349, 150], "600 K": [781, 582, 383, 174], "900 K": [783, 585, 385, 135]}, "third": {"300 K": [660, 461, 261, 43], "600 K": [689, 491, 291, 79], "900 K": [724, 526, 327, 133]}}, "conductivity_over_relaxation_time_1e18_per_ohm_m_s": {"300 K": [0.0046, 0.046, 0.46, 4.5], "600 K": [0.0043, 0.043, 0.43, 4.2], "900 K": [0.004, 0.04, 0.4, 3.8]}, "conductivity_over_relaxation_time_by_axis_1e18_per_ohm_m_s": {"best conducting": {"300 K": [0.0091, 0.091, 0.91, 8.3], "600 K": [0.0075, 0.075, 0.75, 6.7], "900 K": [0.0064, 0.063, 0.63, 5.7]}, "second": {"300 K": [0.0047, 0.047, 0.47, 5.1], "600 K": [0.0054, 0.054, 0.55, 5.8], "900 K": [0.0056, 0.056, 0.56, 5.6]}, "third": {"300 K": [1.5e-05, 0.00014, 0.0014, 0.0085], "600 K": [8e-06, 8e-05, 0.00077, 0.0053], "900 K": [5.7e-06, 5.7e-05, 0.00055, 0.0042]}}, "fermi_level_below_the_valence_band_top_eV": {"300 K": [-0.17, -0.11, -0.05, 0.03], "600 K": [-0.37, -0.25, -0.13, 0.01], "900 K": [-0.58, -0.4, -0.22, -0.01]}, "conductivity_mass_in_electron_masses": {"300 K": [6.1, 6.1, 6.1, 6.3], "600 K": [6.5, 6.5, 6.5, 6.7], "900 K": [7.1, 7.1, 7.1, 7.5]}, "seebeck_mass_in_electron_masses": {"300 K": [6.0, 6.0, 5.8, 4.5], "600 K": [3.8, 3.8, 3.7, 3.0], "900 K": [2.7, 2.7, 2.6, 2.1]}, "highest_power_factor_over_relaxation_time_1e10_W_per_m_K2_s": {"300 K": 7.7, "600 K": 9.9, "900 K": 9.7}, "doping_at_that_power_factor_per_cm3": {"300 K": 5e+20, "600 K": 6e+20, "900 K": 7e+20}, "seebeck_coefficient_at_that_power_factor_microvolt_per_K": {"300 K": 183, "600 K": 192, "900 K": 196}, "gap_of_these_bands_eV": 2.64}, "ground_state": {"method": "r²SCAN+rVV10", "program": "dft", "energy_above_hull_meV_per_atom": 233, "magnetic_order": "none"}, "notes_on_the_results": {"notes": ["The holes are so heavy that they may hop rather than move in bands, which the calculation assumes.", "The bands have a gap of 2.64 eV, against a gap of 2.65 eV without spin–orbit coupling.", "Within 0.3 eV of their top, the valence bands have maxima at the zone-boundary point k = (0.5, 0.5, −0.5) (one valley). Here k is in the reciprocal axes of the conventional cell. Valleys with a barrier of under 15 meV between them count as one. Where two bands cross, the interpolation can make the crossing look like a valley.", "The sums count the calculated bands' states within 1.2 eV of the band edges, with BoltzTraP2's limit on the Fermi function's argument (fd._FD_XMAX) set to 60. For the second set, our script finds the mean squared velocity at each energy in bins of 0.005 meV, on up to eight randomly shifted k-meshes.", "BoltzTraP2 interpolated the bands from 1,289 k-points that symmetry leaves distinct, and misses further points near the edges by about 1 meV. The crystal's lattice planes lie up to 11.1 Å apart, so each k-point near a band edge was put on a line of 16 across the zone, at right angles to those planes. As a check, the sums were repeated with lines of half as many, and with a Fourier series that is smoother from one line to the next, each time with other random shifts. That changes the given tables of Seebeck coefficients and conductivities by 2% or less, with a coefficient's size taken as at least 86 μV/K and at most 500.", "The values without an axis are for grains of all orientations side by side. In so low a symmetry the axes are the conductivity's principal ones, which are found anew at each doping and temperature. It can conduct under 5% as well along the third as it does at best, so the coefficient there is of little use."]}, "run_times": {"this_property": ["r²SCAN single point (34 atoms, 30 k-points): 20 s on 4 vCPUs (AMD EPYC).", "r²SCAN single point (34 atoms, 108 k-points): 15 s on 16 vCPUs (AMD EPYC).", "r²SCAN single point with band energies, 3 runs (34 atoms, 30 k-points): from 12 s (bands at 15 k-points) to 20 s (bands at 65 k-points) on 16 vCPUs (AMD EPYC), summing to 47 s.", "r²SCAN+SOC single point with band energies, 2 runs (34 atoms, 30 k-points): 71 s (bands at 35 k-points) and 7.2 min (bands at 146 k-points) on 16 vCPUs (Intel Xeon).", "r²SCAN+SOC single point with band energies, 5 runs (34 atoms, 30 k-points): from 4.2 min to 13 min (both of those: bands at 229 k-points) on 16 vCPUs (Intel Xeon), summing to 44 min.", "BoltzTraP2, band interpolation and Boltzmann transport, 3 runs (34 atoms, 20 bands): from 30 s (653 irreducible k-points) to 50 s (1,289 irreducible k-points) on 4 vCPUs (AMD EPYC), summing to 2.1 min.", "BoltzTraP2, band interpolation and search for valleys (34 atoms, 20 bands, 149 irreducible k-points): 3 s on 4 vCPUs (AMD EPYC).", "Together these used 14 vCPU-hours."]}}